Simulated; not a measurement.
{"material": "amorphous B₀.₈Al₀.₂O₁.₅ on monolayer WS₂", "family": "amorphous insulators on monolayer channels", "design": {"channel": "WS2", "host": "B", "guest": "Al", "share": 0.2, "nitrogen": 0}, "what": "one cell of amorphous B₀.₈Al₀.₂O₁.₅", "formula": "Al10B40O75", "method": "Quenched from the melt with the learned potential PET-MAD, which also gave the vibrations, and relaxed with its cell in r²SCAN (our DFT code). The gap with vibrations is from one snapshot, so its difference from the gap at rest is noisy. A gap is at Γ. It passes over one filled level for every 20 anions, and up to as many empty ones that are spread over fewer than ten atoms. The optical permittivity is from r²SCAN in VASP.", "check_against_measurements": {"summary": "This method failed its check, against 20 barriers for holes by photoemission on MoS₂ and WS₂ of one or more layers. A change of insulator was 1.31 eV off (root mean square), where 0.5 was allowed and predicting no change gives 1.28. The values were 1.0 eV off, and the worst, one each of TiO₂ and ZnO, 2.5 eV. Three changes of channel on silica were 0.95 eV off, against 0.57. Six conduction edges by internal photoemission were from 0.4 eV too low to 1.4 eV too high. These figures are from before hydrogen was tethered to the anions in the melt. The channel's gap, which the barrier for electrons subtracts, is unchecked, as are the density, the permittivity and the bonds.", "properties": {}}, "caveats": ["By our own rule, a cell is partly crystallised if its cations' strongest Bragg peak is over half a perfect crystal's. Glassy ones have 0.15 to 0.4 of it, and some lie between.", "The hybrid's gaps of these glasses can miss those of real films by about 2 eV either way. Silica's is 9.9 eV against a measured 8.9 (Afanas'ev and Stesmans, 2000)."], "quench_ps": 14.1, "partly_crystallised": false, "density_g_cm3": 1.673, "optical_permittivity_zz": 1.928, "gap_ev": {"r2scan": 5.619, "hse06": 6.658, "dielectric_dependent_pbe0": 10.119, "dielectric_dependent_pbe0_with_vibrations": 9.745}, "cations": {"Al": {"anions_around": 4.0, "median_bond_angstrom": 1.754}, "B": {"anions_around": 3.0, "median_bond_angstrom": 1.367}}, "largest_force_left_ev_angstrom": 0.055, "structure_from_learned_potential": {"lattice_angstrom": [[12.09, 0.0, 0.0], [0.0, 12.09, 0.0], [0.0, 0.0, 12.09]], "sites_fractional": [["O", 0.0668, 0.4306, 0.4992], ["O", 0.9055, 0.9087, 0.75], ["O", 0.1417, 0.858, 0.0903], ["O", 0.2209, 0.1614, 0.021], ["B", 0.6916, 0.443, 0.451], ["B", 0.7918, 0.1311, 0.3583], ["Al", 0.1173, 0.7181, 0.149], ["B", 0.5178, 0.4928, 0.1116], ["O", 0.14, 0.0246, 0.6877], ["O", 0.5719, 0.8591, 0.2508], ["B", 0.4234, 0.6268, 0.0034], ["B", 0.1562, 0.9157, 0.6653], ["B", 0.8538, 0.5064, 0.9863], ["O", 0.216, 0.6984, 0.2495], ["O", 0.4254, 0.4246, 0.1229], ["O", 0.069, 0.4868, 0.9135], ["O", 0.3395, 0.6677, 0.4011], ["Al", 0.3131, 0.6011, 0.5508], ["B", 0.2561, 0.2492, 0.0959], ["Al", 0.3191, 0.423, 0.009], ["O", 0.286, 0.873, 0.9603], ["B", 0.8965, 0.3762, 0.22], ["B", 0.0438, 0.5635, 0.9951], ["Al", 0.8571, 0.7754, 0.2222], ["O", 0.9901, 0.7064, 0.218], ["B", 0.3136, 0.7131, 0.2958], ["B", 0.9492, 0.6474, 0.6771], ["B", 0.5485, 0.1471, 0.9988], ["O", 0.4371, 0.1061, 0.9828], ["O", 0.7554, 0.7413, 0.4636], ["O", 0.36, 0.3197, 0.92], ["O", 0.8855, 0.8974, 0.2922], ["O", 0.0785, 0.1711, 0.3043], ["B", 0.8857, 0.1523, 0.6702], ["O", 0.6325, 0.086, 0.9562], ["B", 0.5552, 0.9433, 0.1787], ["O", 0.3228, 0.7379, 0.8169], ["O", 0.8104, 0.6538, 0.2998], ["B", 0.1143, 0.1256, 0.9761], ["B", 0.3407, 0.7823, 0.9173], ["O", 0.7407, 0.9252, 0.9636], ["O", 0.7514, 0.4975, 0.0356], ["O", 0.1759, 0.1025, 0.4613], ["B", 0.2157, 0.1074, 0.7055], ["B", 0.0699, 0.9086, 0.005], ["B", 0.3943, 0.9659, 0.4647], ["B", 0.2474, 0.7518, 0.7329], ["O", 0.5627, 0.2343, 0.0641], ["B", 0.8035, 0.2764, 0.5237], ["O", 0.2988, 0.9681, 0.1348], ["O", 0.4208, 0.7372, 0.9831], ["O", 0.5322, 0.7186, 0.3792], ["O", 0.782, 0.7959, 0.1067], ["O", 0.2263, 0.1919, 0.6296], ["O", 0.175, 0.8402, 0.7453], ["O", 0.9347, 0.5689, 0.033], ["O", 0.1222, 0.625, 0.0419], ["O", 0.0474, 0.9881, 0.3659], ["B", 0.6523, 0.981, 0.9958], ["O", 0.0031, 0.8453, 0.9518], ["B", 0.7195, 0.445, 0.1285], ["B", 0.9444, 0.9823, 0.3207], ["B", 0.0181, 0.532, 0.5221], ["O", 0.1631, 0.8831, 0.5541], ["O", 0.4863, 0.0079, 0.4284], ["O", 0.0568, 0.2019, 0.9215], ["O", 0.7637, 0.3808, 0.5115], ["Al", 0.9196, 0.7979, 0.8404], ["O", 0.5184, 0.2528, 0.2995], ["O", 0.2013, 0.2967, 0.4677], ["O", 0.8969, 0.095, 0.2989], ["O", 0.0064, 0.5605, 0.6302], ["O", 0.5158, 0.592, 0.0648], ["O", 0.9615, 0.4592, 0.2493], ["B", 0.5009, 0.7815, 0.2897], ["O", 0.9804, 0.6844, 0.7763], ["O", 0.8059, 0.7509, 0.9152], ["O", 0.3082, 0.9077, 0.407], ["B", 0.9861, 0.4261, 0.8666], ["Al", 0.3327, 0.1838, 0.9053], ["O", 0.8615, 0.055, 0.622], ["O", 0.8475, 0.2484, 0.623], ["Al", 0.3923, 0.0725, 0.1237], ["O", 0.5061, 0.0438, 0.2133], ["O", 0.3429, 0.5576, 0.9717], ["O", 0.7853, 0.3871, 0.198], ["O", 0.8768, 0.4423, 0.8962], ["B", 0.2519, 0.8997, 0.0641], ["B", 0.757, 0.6478, 0.4037], ["Al", 0.5605, 0.1091, 0.3616], ["O", 0.9326, 0.2675, 0.2128], ["B", 0.8148, 0.7683, 0.5566], ["Al", 0.95, 0.591, 0.302], ["B", 0.8669, 0.9446, 0.654], ["B", 0.9731, 0.1849, 0.2715], ["O", 0.8573, 0.6885, 0.6223], ["O", 0.2191, 0.3513, 0.0915], ["O", 0.5779, 0.9332, 0.07], ["B", 0.1034, 0.0865, 0.3786], ["B", 0.4532, 0.6674, 0.441], ["O", 0.7148, 0.5511, 0.4368], ["O", 0.8254, 0.8789, 0.5709], ["B", 0.0006, 0.2321, 0.8252], ["O", 0.8195, 0.2109, 0.4303], ["O", 0.9858, 0.5986, 0.4382], ["O", 0.3493, 0.2124, 0.1568], ["O", 0.085, 0.0213, 0.9995], ["O", 0.2723, 0.1135, 0.8016], ["Al", 0.4845, 0.2969, 0.1666], ["B", 0.2009, 0.1993, 0.5202], ["O", 0.9479, 0.1545, 0.7655], ["O", 0.3465, 0.9666, 0.5709], ["O", 0.4579, 0.6183, 0.5388], ["B", 0.7749, 0.8181, 0.9973], ["O", 0.6077, 0.4401, 0.1566], ["O", 0.0069, 0.3402, 0.7964], ["B", 0.566, 0.295, 0.3995], ["B", 0.1761, 0.404, 0.5012], ["B", 0.2594, 0.9157, 0.5114], ["O", 0.5833, 0.2124, 0.4692], ["O", 0.5958, 0.4035, 0.4049], ["O", 0.3999, 0.7642, 0.2411], ["O", 0.2511, 0.6866, 0.6437], ["O", 0.7002, 0.0836, 0.3266], ["O", 0.2574, 0.4755, 0.5246]]}, "structure_after_r2scan": {"lattice_angstrom": [[13.824, -0.468, -1.046], [-0.468, 11.802, 0.751], [-1.046, 0.751, 11.706]], "sites_fractional": [["O", 0.0495, 0.4416, 0.5864], ["O", 0.906, 0.9431, 0.7199], ["O", 0.1294, 0.8569, 0.0772], ["O", 0.2478, 0.1413, 0.0119], ["B", 0.7086, 0.4719, 0.4162], ["B", 0.8034, 0.1519, 0.3554], ["Al", 0.093, 0.7179, 0.1566], ["B", 0.5323, 0.4841, 0.1062], ["O", 0.1767, 0.0137, 0.6638], ["O", 0.5425, 0.7785, 0.2808], ["B", 0.409, 0.622, 0.0235], ["B", 0.1954, 0.9089, 0.6429], ["B", 0.8348, 0.4899, 0.9684], ["O", 0.1985, 0.7008, 0.2552], ["O", 0.4621, 0.3935, 0.1289], ["O", 0.0258, 0.4718, 0.9414], ["O", 0.3055, 0.654, 0.4319], ["Al", 0.2674, 0.5706, 0.5685], ["B", 0.2927, 0.208, 0.1027], ["Al", 0.3431, 0.4004, 0.0261], ["O", 0.2393, 0.8229, 0.9567], ["B", 0.8822, 0.4262, 0.2285], ["B", 0.0051, 0.5513, 0.0093], ["Al", 0.8736, 0.7916, 0.2021], ["O", 0.9921, 0.7282, 0.2286], ["B", 0.2885, 0.6957, 0.3126], ["B", 0.9428, 0.6732, 0.6908], ["B", 0.5365, 0.108, 0.0259], ["O", 0.4323, 0.0814, 0.9881], ["O", 0.7631, 0.7746, 0.435], ["O", 0.3672, 0.3153, 0.9278], ["O", 0.8743, 0.9281, 0.2446], ["O", 0.0365, 0.2163, 0.2707], ["B", 0.936, 0.1866, 0.626], ["O", 0.5999, 0.0421, 0.9967], ["B", 0.5524, 0.8723, 0.2013], ["O", 0.29, 0.7187, 0.8191], ["O", 0.8415, 0.6808, 0.3152], ["B", 0.1474, 0.1347, 0.9524], ["B", 0.3063, 0.7598, 0.9229], ["O", 0.6881, 0.9006, 0.9545], ["O", 0.7418, 0.4808, 0.9963], ["O", 0.1508, 0.1334, 0.4278], ["B", 0.2349, 0.1111, 0.6839], ["B", 0.0627, 0.9239, 0.9924], ["B", 0.4596, 0.9735, 0.492], ["B", 0.2173, 0.7205, 0.7235], ["O", 0.5601, 0.1966, 0.0871], ["B", 0.8271, 0.3148, 0.4877], ["O", 0.2938, 0.929, 0.1196], ["O", 0.3924, 0.7357, 0.9964], ["O", 0.4817, 0.6719, 0.4391], ["O", 0.8007, 0.7779, 0.0762], ["O", 0.231, 0.2033, 0.6009], ["O", 0.1585, 0.8135, 0.7005], ["O", 0.9083, 0.5521, 0.0294], ["O", 0.0752, 0.6186, 0.0617], ["O", 0.0207, 0.0196, 0.3363], ["B", 0.6351, 0.9351, 0.0274], ["O", 0.9781, 0.8763, 0.9549], ["B", 0.7201, 0.4695, 0.1055], ["B", 0.9236, 0.0126, 0.291], ["B", 0.0202, 0.5516, 0.5789], ["O", 0.2534, 0.8932, 0.5608], ["O", 0.5471, 0.9996, 0.4641], ["O", 0.1137, 0.2299, 0.8895], ["O", 0.792, 0.4218, 0.4707], ["Al", 0.9025, 0.8302, 0.8304], ["O", 0.5559, 0.2278, 0.3219], ["O", 0.0933, 0.2936, 0.4932], ["O", 0.8783, 0.1271, 0.2856], ["O", 0.9945, 0.5824, 0.6772], ["O", 0.5038, 0.5912, 0.069], ["O", 0.9539, 0.4812, 0.2931], ["B", 0.4654, 0.7282, 0.328], ["O", 0.9506, 0.7106, 0.794], ["O", 0.7896, 0.7991, 0.8709], ["O", 0.3831, 0.9002, 0.4414], ["B", 0.951, 0.4113, 0.8814], ["Al", 0.3458, 0.178, 0.9034], ["O", 0.9172, 0.0941, 0.5656], ["O", 0.8807, 0.2795, 0.5912], ["Al", 0.3959, 0.0168, 0.1255], ["O", 0.502, 0.9671, 0.2013], ["O", 0.3338, 0.5439, 0.0055], ["O", 0.7889, 0.4633, 0.2027], ["O", 0.8545, 0.4286, 0.8853], ["B", 0.2297, 0.869, 0.0532], ["B", 0.7683, 0.6788, 0.3848], ["Al", 0.6239, 0.1073, 0.4193], ["O", 0.8945, 0.3202, 0.1915], ["B", 0.8384, 0.8023, 0.521], ["Al", 0.959, 0.6152, 0.3381], ["B", 0.9006, 0.9796, 0.6086], ["B", 0.9397, 0.2298, 0.2476], ["O", 0.8768, 0.7149, 0.5951], ["O", 0.2678, 0.3106, 0.112], ["O", 0.6167, 0.867, 0.1265], ["B", 0.0711, 0.123, 0.3465], ["B", 0.4048, 0.6336, 0.4933], ["O", 0.7055, 0.5868, 0.3967], ["O", 0.8705, 0.9145, 0.5181], ["B", 0.0287, 0.2497, 0.8084], ["O", 0.8229, 0.2564, 0.3916], ["O", 0.0147, 0.6208, 0.4768], ["O", 0.3782, 0.1588, 0.1674], ["O", 0.0953, 0.035, 0.9637], ["O", 0.29, 0.1165, 0.7881], ["Al", 0.4964, 0.2515, 0.1778], ["B", 0.1596, 0.2127, 0.5059], ["O", 0.0108, 0.1851, 0.7187], ["O", 0.4126, 0.0077, 0.5789], ["O", 0.3975, 0.576, 0.5962], ["B", 0.7604, 0.8224, 0.9677], ["O", 0.6252, 0.4543, 0.1252], ["O", 0.9661, 0.3259, 0.8206], ["B", 0.6111, 0.2955, 0.4063], ["B", 0.117, 0.3995, 0.534], ["B", 0.3389, 0.9326, 0.5306], ["O", 0.6539, 0.2268, 0.4973], ["O", 0.6221, 0.41, 0.3828], ["O", 0.3721, 0.7262, 0.2644], ["O", 0.2099, 0.6399, 0.6529], ["O", 0.7264, 0.0805, 0.3622], ["O", 0.2048, 0.4515, 0.5219]]}, "run_times": ["r²SCAN and HSE06 on the channel in our DFT code, 2 runs (3 to 12 atoms): 22 to 28 s each on 16 vCPUs (AMD EPYC, Intel Xeon).", "melt, quench and vibrations of the glass with PET-MAD, 6 runs (125 atoms): 2,141 to 2,921 s each on 4 vCPUs (AMD EPYC).", "r²SCAN relaxation of the glass in our DFT code, 6 runs (125 atoms): 354 to 1,582 s each on 16 vCPUs (AMD EPYC, Intel Xeon).", "levels of the glass in our DFT code, once with HSE06 and twice with dielectric-dependent PBE0, 6 runs (125 atoms): 179 to 398 s each on 16 vCPUs (AMD EPYC, Intel Xeon).", "melt and quench of the film with PET-MAD, 16 runs (152 atoms): 2,791 to 3,656 s each on 4 vCPUs (AMD EPYC).", "relaxation of the sheet on the film with PET-MAD and D3, 16 runs (188 atoms): 478 to 703 s each on 4 vCPUs (AMD EPYC).", "r²SCAN+rVV10 relaxation of the stack in our DFT code, 16 runs (188 atoms): 52 to 246 s each on 16 vCPUs (AMD EPYC, Intel Xeon)."]}